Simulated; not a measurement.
{"formula": "Y3ZnC", "space_group": "Pnma", "property": "orbital make-up of the electronic states", "method": {"name": "r²SCAN, with Löwdin's projections of the states", "program": "our DFT code", "known_error": "In our tests on 61 crystals, our DFT code and VASP agreed within 0.05 eV on a centre and 1 point on a share nine times in ten, but another choice of orbitals often changes a share by 10 to 60% of itself, and typically moves a centre by 0.1 eV, or by 0.3 for an early metal's d and 0.7 for a metal's p."}, "notes": ["Our DFT code projects the states on free atoms' orbitals, made orthogonal by Löwdin's method, and our own script averages over energy, so counts and shares are approximate.", "A shell's centre is the mean energy of the middle 80% of its filled states, over all its element's atoms, and its marks are the means around their 10% and 90% points. Its count includes its share of the bonds, so a formally empty shell has one too.", "In our tests against measurement (in arXiv:1505.05245 and arXiv:2007.11150), r²SCAN put the d states of Zn and Cd 1.6 to 3.2 eV too high.", "Energies are from the Fermi level, and states are counted down to −17 eV. A shell may have gaps between its marks, so its centre is a mean and needn't be a level. Weight in a distant band can pull a mark far out, and the centre too.", "Densities of states are of both spins, and are converged to about 5%, except beside narrow peaks and in dips. Those at the Fermi level are averaged over about 0.1 eV, so beside a steep edge they take in its tail.", "The rest of the states lies in shells that aren't named, such as most elements' outer s, or in no orbital, as between the atoms. Most metals' empty p shells aren't projected on, so their neighbours' counts and shares take in part of that weight.", "The d shell of Y is wide enough to take in part of the neighbours' states, so its weight in the filled states and at the Fermi level can be too high."], "values": {"filled_shells": {"Y 4d": {"electrons_per_atom": 2.1, "centre_eV": -1.46, "lower_mark_eV": null, "upper_mark_eV": -0.2}, "Zn 3d": {"electrons_per_atom": 9.9, "centre_eV": -6.84, "lower_mark_eV": -6.9, "upper_mark_eV": -6.8}, "C 2p": {"electrons_per_atom": 3.4, "centre_eV": -1.74, "lower_mark_eV": -2.9, "upper_mark_eV": -0.7}}, "states_at_the_fermi_level_per_eV_per_atom": 0.75, "mean_states_per_eV_per_atom_in_ranges_from_the_fermi_level": {"−1.5 to 0 eV": 0.86, "−0.3 to 0 eV": 0.86, "0 to 0.3 eV": 0.57, "0 to 1.5 eV": 0.52}, "shares_at_the_fermi_level_percent": {"Y 4d": 75, "C 2p": 6, "the rest": 19}, "states_at_the_fermi_level_per_eV_per_atom_of_its_element": {"Y 4d": 0.93, "Zn 3d": 0.01, "C 2p": 0.21}}, "structure": {"cell": {"a": 6.968, "b": 9.627, "c": 6.772}, "sites": [["Y", "4c", 0.0129, 0.25, 0.0878], ["Y", "8d", 0.225, 0.0427, 0.7215], ["Zn", "4c", 0.465, 0.25, 0.9844], ["C", "4a", 0, 0, 0]], "relaxed_in": "r²SCAN", "starting_structure": "a calculated one from the Alexandria database"}, "ground_state": {"method": "r²SCAN", "program": "our DFT code", "energy_above_hull_meV_per_atom": 13, "magnetic_order": "none"}, "notes_on_the_results": {"notes": ["Part of Y 4d lies far down, among the s bands, which pull its lower mark down to −5.5 eV, so that isn't given as a value.", "Within 1.5 eV of the Fermi level the density of states, per eV and atom and averaged over about 0.1 eV, is highest (1.16) at −0.35 eV. It stays above half of that from −1.33 to +0.18 eV. Within 1.5 eV of the Fermi level it is lowest (0.086) at +0.50 eV."]}, "run_times": {"this_property": ["Our DFT code, r²SCAN single point with density of states (20 atoms, 120 k-points, 700-point k-mesh for the density of states): 60 s on 16 vCPUs (AMD EPYC)."]}}